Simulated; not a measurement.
{"title": "The residual resistivity of NbSi2 (C40) with Si on sites of Nb, 3.2 for each 100 of all its sites, which is 10% of its Nb sites", "composition, at.%": {"Nb": 30.2, "Si": 69.8}, "the perfect crystal": "NbSi2 (C40), P6_222 (180)", "series": ["The residual resistivity of NbSi2 (C40) with Si on sites of Nb", "The residual resistivity of NbSi2 (C40) with defects, about 3 for each 100 of all the crystal's sites", "The residual resistivity of silicides with Si on sites of the other element, about 3 for each 100 of all the crystal's sites"], "method": "The Kubo–Greenwood formula, summed by our own script on the levels and velocities of plane-wave PAW DFT in VASP 6.6.1, in r²SCAN, PBEsol and LDA, all on structures that PBEsol relaxed at 400 eV on 2×2×2 k-points. Each method has one self-consistent run on each cell, on 8 other inequivalent k-points, at 400 eV, with a Gaussian smearing of 0.1 eV and the PBE PAW datasets Si and Nb_pv. The runs have no spin, and no moments were tried. A periodic cell conducts perfectly by itself, so each one's conductivity, as a mean over directions, was summed with an added scattering rate η of 0.1 to 0.5 eV (a Lorentzian's half width), and fitted to 1/(ρ + aη) + cη. The result is the cells' mean ρ, and the extrapolation is our own. The atoms are at rest, so it leaves out phonons, as well as grain boundaries, surfaces, spin–orbit coupling and localisation beyond the cell.", "structures found by": "Three supercells of different shapes each had 63 Nb and 126 Si sites. In each, 6 random Nb atoms were replaced by Si. Each cell was shaken and relaxed on the learned potential PET-MAD, and PBEsol then relaxed its atoms and its cell. The disorder is frozen in, and wasn't annealed. We didn't calculate whether the crystal would hold so much, or would hold it in this form, so a real film may instead have other defects, clusters or a second phase.", "our tests": "We compared about 680 of our results with about 3 defects for each 100 sites, in PBEsol, with the dilute limit by another method and program, which they needn't match exactly. In hosts with ample carriers, about 530 defects with no spin gave a median of 0.99 times that limit, with four fifths between 0.78 and 1.22 times, and all between 0.3 and 2.5. Another 70 weak scatterers, whose limit is under 5 µΩ·cm, gave 0.8 to 2.3 times, and 34 that were run with spin 0.2 to 1.9. In semimetals and other hosts with few carriers, 46 gave 0.1 to 3.3 times. That leaves out the cases that we call unresolved and ten whose guests lay in another place, and no larger amount was compared. The functionals share these errors, so their spread is no bound on them.", "lab check": "This method narrowly passed its lab check on crystals. r²SCAN (or PBEsol, for three with moments) was off by a factor of 1.32 on average, where our limit for passing is 1.35, against the measured residual resistivities of 21 crystals with 2 to 26% of vacancies or solutes. It gave 0.6 to 1.3 times the measured value, but 3.5 times for one nitride whose perfect crystal is unstable. It put in the right order all ten pairs that differ only in amount, and whose measured values differ by over 20%. None had interstitials or exchanged atoms, and none was of NiAl, TiN, Ru, Mo, Rh or Ir.", "doubts": ["Some of these results are doubtful; see the notes after them."], "results": {"r²SCAN": {"the residual resistivity, in µΩ·cm": 173, "the same from each cell alone, µΩ·cm": [173, 185, 160], "the same from η of 0.2 to 0.6 eV, µΩ·cm": 181, "the same for the perfect crystal, which should give zero, µΩ·cm": 6.4, "states at the Fermi level, per eV and atom": 0.31, "the perfect crystal's states there": 0.37}, "PBEsol": {"the residual resistivity, in µΩ·cm": 164, "the same from each cell alone, µΩ·cm": [165, 175, 153], "the same from η of 0.2 to 0.6 eV, µΩ·cm": 173, "the same for the perfect crystal, which should give zero, µΩ·cm": 7.4, "states at the Fermi level, per eV and atom": 0.34, "the perfect crystal's states there": 0.4}, "LDA": {"the residual resistivity, in µΩ·cm": 165, "the same from each cell alone, µΩ·cm": [166, 175, 154], "the same from η of 0.2 to 0.6 eV, µΩ·cm": 174, "the same for the perfect crystal, which should give zero, µΩ·cm": 7.4, "states at the Fermi level, per eV and atom": 0.34, "the perfect crystal's states there": 0.4}}, "the methods' range, as % of their mean": 5, "the resistivity over the number of defects for each 100 of all the sites, µΩ·cm": {"r²SCAN": 54, "PBEsol": 52, "LDA": 52}, "each element's rough share of the states at the Fermi level within the atoms' spheres, in r²SCAN, %": {"Nb": 80, "Si": 20}, "the relaxed cells, in PBEsol": {"density, g/cm³": 5.46, "the perfect crystal's density, g/cm³": 5.71, "swelling over the perfect crystal with as many sites, % by volume (unsure by 0.5 points or more)": 0.3, "the largest principal strain of any cell against the perfect crystal, at equal volumes, % (unsure by up to 2 points)": 0.5, "rms move of the atoms from their sites, Å": 0.13, "shortest and typical distance from an atom of the first element to the nearest of the second, Å": {"Nb–Nb": [3.18, 3.22], "Nb–Si": [2.54, 2.6], "Si–Si": [2.39, 2.55]}}, "the first cell": {"vectors, Å": [[-11.914, 4.163, 0.041], [2.417, 4.132, -13.206], [-7.107, -12.436, -6.589]], "atoms, Å": [["Si", -10.13, -2.39, -14.28], ["Si", -9.5, -1.3, -16.44], ["Si", -13.12, -0.61, -14.25], ["Si", -13.0, -4.76, -5.43], ["Si", -11.8, -2.7, -16.49], ["Si", -8.02, -3.6, -14.28], ["Si", -13.04, -7.51, -5.51], ["Si", -7.13, -5.47, -9.87], ["Si", -10.73, -4.83, -7.62], ["Si", -8.33, -4.88, -12.06], ["Si", -9.49, -6.98, -9.88], ["Si", -5.94, -7.54, -7.7], ["Si", -8.36, -7.63, -12.09], ["Si", -4.69, -4.78, -16.49], ["Si", -4.7, -1.29, -16.47], ["Si", -8.25, -0.61, -14.24], ["Si", -8.26, -4.77, -5.47], ["Si", -6.98, -2.76, -16.46], ["Si", -3.56, -3.43, -14.41], ["Si", -8.23, -7.57, -5.44], ["Si", -9.56, -1.32, -9.89], ["Si", -13.15, -0.59, -7.65], ["Si", -10.77, -0.7, -12.1], ["Si", -11.95, -2.75, -9.87], ["Si", -8.31, -3.47, -7.66], ["Si", -10.8, -3.41, -12.06], ["Si", -9.51, -1.31, -3.26], ["Si", -10.72, 3.5, -14.26], ["Si", -10.66, -0.64, -5.46], ["Si", -11.9, -2.77, -3.27], ["Si", -5.82, 0.67, -14.28], ["Si", -10.74, -3.45, -5.45], ["Si", -14.28, -4.63, -9.98], ["Si", -14.29, -1.26, -9.82], ["Si", -6.0, -4.75, -7.69], ["Si", -3.52, -4.89, -12.07], ["Si", -4.71, -6.94, -9.85], ["Si", -13.22, -3.33, -7.74], ["Si", -15.44, -3.44, -12.06], ["Si", -14.28, -1.28, -3.27], ["Si", -3.49, -0.72, -14.25], ["Si", -3.5, -4.75, -5.48], ["Si", -2.35, -2.75, -16.55], ["Si", -10.67, 0.69, -14.29], ["Si", -15.52, -3.39, -5.44], ["Si", -4.67, -1.42, -9.89], ["Si", -8.39, -0.66, -7.67], ["Si", -5.97, -0.62, -12.1], ["Si", -7.2, -2.81, -9.87], ["Si", -3.5, -3.44, -7.7], ["Si", -6.19, -3.6, -12.06], ["Si", -4.74, -1.31, -3.28], ["Si", -5.95, 3.5, -14.25], ["Si", -5.89, -0.66, -5.48], ["Si", -7.12, -2.81, -3.27], ["Si", -1.07, 0.68, -14.29], ["Si", -5.99, -3.44, -5.48], ["Si", -7.19, 2.73, -9.9], ["Si", -10.73, 3.5, -7.67], ["Si", -8.21, 3.49, -12.09], ["Si", -9.51, 1.32, -9.86], ["Si", -5.91, 0.64, -7.67], ["Si", -8.39, 0.64, -12.05], ["Si", -7.12, 2.76, -3.29], ["Si", -10.75, 3.51, -1.06], ["Si", -8.25, 3.5, -5.47], ["Si", -9.5, 1.34, -3.27], ["Si", -5.87, 0.7, -1.11], ["Si", -8.37, 0.67, -5.47], ["Si", -4.08, -2.39, -12.13], ["Si", -11.86, 2.84, -9.86], ["Si", -3.6, -0.65, -7.67], ["Si", -1.11, -0.66, -12.11], ["Si", -2.38, -2.72, -9.91], ["Si", -10.66, 0.68, -7.66], ["Si", -13.16, 0.76, -12.08], ["Si", -11.89, 2.84, -3.26], ["Si", -3.6, -0.64, -1.09], ["Si", -1.11, -0.65, -5.49], ["Si", -2.35, -2.79, -3.29], ["Si", -8.22, 4.83, -14.26], ["Si", -13.13, 0.7, -5.45], ["Si", -2.28, 2.75, -9.88], ["Si", -5.96, 3.54, -7.68], ["Si", -3.49, 3.54, -12.09], ["Si", -4.72, 1.06, -9.88], ["Si", -1.1, 0.67, -7.69], ["Si", -3.49, 0.64, -12.08], ["Si", -9.45, -9.62, -9.88], ["Si", -13.06, -8.9, -7.72], ["Si", -10.61, -8.95, -12.1], ["Si", -4.73, 1.32, -3.3], ["Si", -1.12, 0.69, -1.08], ["Si", -3.6, 0.68, -5.5], ["Si", -4.75, 3.49, -9.87], ["Si", -11.79, -5.44, -16.5], ["Si", -15.46, -4.79, -14.25], ["Si", -12.94, -4.76, -18.66], ["Si", -7.04, 5.5, -9.86], ["Si", -10.71, -7.6, -14.31], ["Si", -5.81, 4.87, -12.03], ["Si", -13.54, -5.9, -7.6], ["Si", -11.88, -5.67, -9.76], ["Si", -15.62, -4.6, -7.71], ["Si", -13.01, -4.75, -12.11], ["Si", -14.17, -7.11, -9.82], ["Si", -10.61, -7.6, -7.68], ["Si", -13.08, -7.62, -12.08], ["Si", -9.46, 6.89, -9.86], ["Si", -8.34, -8.97, -14.28], ["Si", 1.31, 3.47, -12.09], ["Si", 0.05, 1.3, -9.9], ["Si", -8.26, 4.84, -7.65], ["Si", -10.73, 4.81, -12.06], ["Si", -16.71, -5.49, -9.89], ["Si", -8.35, -8.92, -7.67], ["Si", -5.86, -8.97, -12.1], ["Si", -7.09, -11.11, -9.88], ["Si", -15.46, -7.64, -7.63], ["Si", -10.75, 4.82, -5.46], ["Si", -14.14, -1.37, -16.46], ["Si", -5.88, -4.84, -14.27], ["Si", -5.89, -8.86, -5.49], ["Si", -4.68, -7.21, -16.5], ["Si", -12.97, -3.39, -14.26], ["Si", -15.42, -3.47, -18.68], ["Si", -7.16, -5.55, -16.51], ["Si", -10.69, -4.89, -14.32], ["Si", -8.16, -4.78, -18.68], ["Si", -9.5, -6.97, -16.52], ["Si", -5.86, -7.65, -14.27], ["Si", -1.17, 4.84, -12.1], ["Nb", -15.43, -6.13, -5.52], ["Nb", -9.4, -4.07, -16.45], ["Nb", -10.69, -6.19, -12.07], ["Nb", -8.31, -6.19, -7.69], ["Nb", -7.08, -8.28, -9.91], ["Nb", -10.66, -6.2, -5.43], ["Nb", -5.87, -2.08, -14.2], ["Nb", -13.13, -2.01, -12.04], ["Nb", -10.76, -2.08, -7.67], ["Nb", -9.59, -4.16, -9.86], ["Nb", -13.08, -2.03, -5.47], ["Nb", -8.3, 2.06, -14.26], ["Nb", -7.1, 0.03, -16.46], ["Nb", -5.93, -6.24, -12.06], ["Nb", -3.58, -6.13, -7.65], ["Nb", -5.94, -6.15, -5.52], ["Nb", -1.15, -2.05, -14.34], ["Nb", -11.9, 0.04, -16.49], ["Nb", -8.39, -2.12, -12.11], ["Nb", -5.95, -2.06, -7.69], ["Nb", -4.77, -4.09, -9.91], ["Nb", -8.33, -2.05, -5.47], ["Nb", -3.5, 2.07, -14.26], ["Nb", -4.74, -4.09, -3.28], ["Nb", -10.68, 2.07, -12.07], ["Nb", -8.3, 2.09, -7.67], ["Nb", -7.13, -0.05, -9.87], ["Nb", -10.68, 2.1, -5.46], ["Nb", -8.3, 2.11, -1.07], ["Nb", -7.13, 0.0, -3.28], ["Nb", -1.15, -2.05, -7.69], ["Nb", -11.91, 0.07, -9.86], ["Nb", -3.55, -2.04, -5.48], ["Nb", -13.07, 2.11, -1.04], ["Nb", -11.89, 0.03, -3.25], ["Nb", -5.85, 2.07, -12.04], ["Nb", -3.6, 2.09, -7.72], ["Nb", -2.31, -0.02, -9.85], ["Nb", -5.94, 2.08, -5.51], ["Nb", -10.65, -10.34, -7.68], ["Nb", -2.35, 0.01, -3.29], ["Nb", -8.25, 6.23, -12.06], ["Nb", -13.02, -6.15, -14.26], ["Nb", -15.39, -6.2, -12.02], ["Nb", -11.83, -8.33, -9.92], ["Nb", -1.13, 2.1, -12.1], ["Nb", -10.69, 6.24, -7.66], ["Nb", -9.44, 4.15, -9.88], ["Nb", -1.16, 2.08, -5.49], ["Nb", -5.9, -10.32, -7.69], ["Nb", -9.49, 4.16, -3.26], ["Nb", -5.82, -6.21, -18.65], ["Nb", -3.57, -6.2, -14.34], ["Nb", -14.18, -4.12, -16.46], ["Nb", -10.61, -6.14, -18.73], ["Nb", -8.28, -6.24, -14.3], ["Nb", -7.1, -8.32, -16.49]]}, "notes_on_the_results": {"doubts": ["In the relaxation up to 6 of a cell's atoms on sites moved by over 0.6 Å, so many of its defects may have changed their form, and the name says only how they began."]}, "run_times": ["relaxations with the learned potential PET-MAD, and not DFT, 4 runs (189 atoms): 27 to 73 s each on 4 vCPUs (AMD EPYC, Intel Xeon).", "PBEsol relaxation, in VASP, 4 runs (189 atoms): 319 to 3,133 s each on 32 vCPUs (AMD EPYC).", "r²SCAN single point with optical matrix elements, in VASP, 6 runs (189 atoms): 1,211 to 2,491 s each on 32 vCPUs (AMD EPYC, Intel Xeon).", "PBEsol single point with optical matrix elements, in VASP, 6 runs (189 atoms): 829 to 1,901 s each on 32 vCPUs (AMD EPYC, Intel Xeon).", "LDA single point with optical matrix elements, in VASP, 6 runs (189 atoms): 868 to 1,649 s each on 32 vCPUs (AMD EPYC, Intel Xeon)."]}